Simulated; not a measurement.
{"formula": "K3Na(BO3)2", "space_group": "P-3m1", "property": "refractive index and optical absorption", "method": {"name": "r²SCAN by independent particles, moved to HSE06's gap, without excitons, local fields, phonons or spin–orbit coupling", "program": "dft", "known_error": "We have no test on magnets, and in our tests on 54 other crystals with direct gaps over 1.2 eV, it missed the refractive index measured below the gap by 3% on average."}, "notes": ["In a magnet one shift for all transitions is crude, and those within an ion's own shell, which colour many such crystals, are missing. Local fields, which are strong in a molecule or a molecular ion, would lower the index most along its bonds, and can halve the birefringence.", "The onsets share the error of HSE06's gap. We have no test on such magnets, and in our tests on 44 magnetic insulators of 3d metals HSE06 missed the measured gap by 0.7 eV on average.", "The remaining notes are on the crystal's structure and ground state.", "r²SCAN can choose the wrong magnetic order, or give one to a crystal that really has none."], "caution": "Some of these results are doubtful; see the notes after them.", "structure": {"cell": {"a": 5.696, "c": 6.71}, "sites": [["K", "1a", 0, 0, 0], ["K", "2d", "1/3", "2/3", 0.2942], ["Na", "1b", 0, 0, 0.5], ["B", "2d", "1/3", "2/3", 0.7244], ["O", "6i", 0.1957, 0.8043, 0.7201]], "relaxed_in": "r²SCAN", "starting_structure": "a calculated one from the Alexandria database"}, "values": {"refractive_index_at_long_wavelengths": 1.74, "electronic_permittivity": 3.05, "refractive_index_at_589_nm": 3.22, "refractive_index_at_589_nm_by_polarisation": {"across c": 4.04, "along c": 1.54}, "birefringence_at_long_wavelengths": 0.393, "birefringence_at_589_nm": 2.873, "abbe_number": null, "onset_of_direct_absorption_at_1_per_μm_eV": 2.06, "onset_above_band_gap_eV": 0.16, "onset_of_direct_absorption_at_10_per_μm_eV": 2.11, "direct_absorption_at_589_nm_per_μm": 9.4, "efficiency_of_an_ideal_solar_cell_0.5_μm_thick_by_direct_absorption_percent": 17.9}, "ground_state": {"method": "r²SCAN", "program": "dft", "energy_above_hull_meV_per_atom": 69, "magnetic_order": "antiferromagnetic"}, "notes_on_the_results": {"notes": ["Every transition is moved up by 0.87 eV, which makes the least direct gap 2.05 eV, as in HSE06. The band gap in HSE06 is 1.90 eV, and without phonons nothing is absorbed between the two.", "The transition across r²SCAN's least direct gap is forbidden or nearly so: its Kane energy 2|p|²/m is under 0.01 eV. No transition at that point up to 3.0 eV higher has a mean Kane energy of 1 eV. But absorption is strong just above that gap, so the transition across the least direct gap doesn't describe the edge.", "Some polarisation reaches 1 per μm at 2.05 eV, and at 2.23 eV all of them do, a spread of 0.18 eV. By axis, it is first reached at 2.05 eV across c and 2.23 eV along c.", "Up to 9 eV, the mean ε₂, smoothed by 0.1 eV, has peaks of 6.2 at 2.2 eV and 2.6 at 5.4 eV.", "Light of 589 nm lies above the direct gap, so the index there is the real part of a complex one, which we haven't tested and which can change fast with the wavelength. The mean index doesn't rise from 656 nm to 486, where it is 2.18 and 0.87, so it has no Abbe number.", "The mean indices, the absorption, its onsets and the efficiency are from n and k averaged over the three principal polarisations, whose permittivities are the eigenvalues of the complex tensor. The electronic permittivity is the mean of those eigenvalues in the static limit, and so needn't be the mean index squared. At 589 nm the three polarisations have indices of 1.54, 3.71 and 4.41, and coefficients 4πk/λ of 0.12, 1.8 and 26 per μm. The calculated state has less symmetry than the space group, so the principal polarisations aren't those that the space group singles out, and this spectrum is that of one domain. A figure across c is from ε averaged over that plane. The onsets that are given for single polarisations are for linear ones, which needn't be these. Where the polarisations differ much, a real film or powder can be far from their mean, depending on its grains' size and orientation.", "Sunlight (AM1.5G) offers 17.0 mA/cm² above the band gap of 1.90 eV, of which a film 500 nm thick on a mirror, with no reflection at its front, absorbs 12.2 by direct transitions. With only the radiative loss of a perfect absorber with that gap, a film's efficiency would be 17.9%.", "At photon energies where a polarisation has a negative ε₁ and an ε₂ under 0.05, it reflects light and hardly absorbs it, so its k counts as zero in the absorption, the onsets and the efficiency.", "The order of its spins splits polarisations that the given structure makes alike, so the spread of the onsets is unsure, and the birefringence may owe something to that order.", "The remaining notes are on the crystal's structure and ground state.", "Where a spin is spread over several atoms, as here, the gap in r²SCAN was typically about half of HSE06's in our tests."]}, "run_times": {"this_property": ["HSE06 single point with band energies (24 atoms, 18 k-points, bands at 7 k-points, spin-polarised): 1.7 min on 16 vCPUs (Intel Xeon).", "r²SCAN single point with independent-particle optics (24 atoms, 144 k-points, 156 bands, k·p interpolation between the k-points, spin-polarised): 1.8 min on 16 vCPUs (Intel Xeon).", "r²SCAN single point with independent-particle optics (24 atoms, 144 k-points, 1 k-point for the optics, 32 empty bands, spin-polarised): 70 s on 16 vCPUs (Intel Xeon).", "Together these used 74 vCPU-minutes."]}}